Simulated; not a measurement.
{"formula": "Sr4Mn3O10", "space_group": "Cmce", "property": "lattice thermal conductivity", "of": {"temperature_K": 300}, "method": {"name": "the phonons' Boltzmann equation with three-phonon, four-phonon and isotope scattering but none by spins, and wave-like tunnelling between branches, on forces from r²SCAN+U", "program": "The DFT code, phono3py 4.13 and FourPhonon 1.3, with our own scripts for the force constants", "known_error": "In our test of r²SCAN near 300 K on 44 crystals that are bonded in three dimensions, it lay typically 13% above single crystals' measured values and 50% above polycrystals', and one in ten was off by a factor of 2. None of those was a metal or a magnet, or held hydrogen."}, "notes": ["The conductivity is a mean over directions, for the perfect lattice as it is at 0 K, whether or not that survives to this temperature.", "The force constants were fitted to the forces in 44 randomly displaced supercells, with Born charges found by perturbation theory with PBEsol+U, on the crystal as relaxed in that, with a U of 3.9 eV on Mn.", "The forces are those of the antiferromagnetic state that was calculated, at 0 K. Heat that the spins carry is left out, and so is their scattering of phonons. That scattering would lower the lattice's part, above all where the spins are disordered. In our test at 300 K, MnF₂, MnO and MnTe, and NiO and Fe₂O₃ with a U, came out at 0.7 to 1.4 times their measured conductivities, but Cr₂O₃ at 3.4 times.", "The strongest bonds set the cubic forces' share, which says little of a loosely held atom.", "The carriers' medians are weighted by the heat that each mode carries, and that of the free path needn't be the product of the other two. These medians follow whichever modes still carry the heat, so more scattering can raise them.", "Branches are counted from the lowest at each wavevector.", "The phonons' mesh has 162 wavevectors, and a listed mode's share of the heat is that of all its equivalent wavevectors together. The modes nearest Γ also stand for the longer waves that the mesh misses, so their shares, and those of the lowest frequencies, depend on the mesh.", "Tunnelling between branches is in the conductivity, and is left out of the shares of the heat and of the medians.", "The grains' walls are taken to scatter every phonon. The values by axis within one grain have the bulk crystal's tunnelling.", "An element's sites are numbered in the order in which the structure lists them.", "The heat capacity and the diffusivity too are the vibrations' alone.", "Wavevectors q are in the reciprocal axes of the conventional cell.", "The remaining notes are on the crystal's structure and ground state.", "In our tests on oxides, the gap in r²SCAN with a U missed measured ones by 0.5 eV on average, and was about as often too wide as too narrow.", "r²SCAN+U can choose the wrong magnetic order, or give one to a crystal that really has none."], "caution": "The crystal's structure or ground state is in some doubt; see the notes after the results.", "values": {"conductivity_W_per_m_K": 2.0, "conductivity_by_axis_W_per_m_K": {"a": 2.6, "b": 1.4, "c": 2.0}, "isotopically_pure_conductivity_W_per_m_K": 2.0, "conductivity_in_100_nm_grains_W_per_m_K": 1.8, "conductivity_by_axis_within_one_100_nm_grain_W_per_m_K": {"a": 2.3, "b": 1.2, "c": 1.8}, "frequency_below_which_heat_is_carried_in_100_nm_grains_cm-1": {"50%": 90, "90%": 454}, "percent_of_heat_by_the_lowest_three_branches_in_100_nm_grains": 36, "lattice_thermal_diffusivity_mm2_per_s": 0.78, "isochoric_heat_capacity_MJ_per_m3_K": 2.58, "heat_carriers": {"median_free_path_nm": 7.1, "median_speed_km_per_s": 2.8, "median_lifetime_ps": 2.6, "percent_of_heat_capacity_that_carries_half_the_heat": 0.96}, "frequency_below_which_heat_is_carried_cm-1": {"50%": 73, "90%": 420}, "percent_of_heat_by_frequency_cm-1": {"0 to 100": 60, "100 to 200": 18, "200 to 300": 6, "300 to 400": 5, "400 to 500": 4, "500 to 600": 3, "over 600": 3}, "percent_of_heat_by_branch": {"1": 13, "2": 23, "3": 7, "4": 6, "5": 2, "6": 3, "7 to 102": 46}, "modes_that_carry_the_most_heat": [{"branch": 3, "at": "q = (1/9, 0, 0)", "equivalent_wavevectors": 2, "frequency_cm-1": 43, "speed_km_per_s": 6.2, "lifetime_ps": 12, "percent_of_heat": 4.9}, {"branch": 2, "at": "q = (0, 0, 1/3)", "equivalent_wavevectors": 2, "frequency_cm-1": 31, "speed_km_per_s": 3.5, "lifetime_ps": 19, "percent_of_heat": 4.1}, {"branch": 2, "at": "q = (1/9, 0, 1/3)", "equivalent_wavevectors": 4, "frequency_cm-1": 38, "speed_km_per_s": 3.4, "lifetime_ps": 9.8, "percent_of_heat": 3.1}, {"branch": 2, "at": "q = (0, 1/3, 0)", "equivalent_wavevectors": 2, "frequency_cm-1": 32, "speed_km_per_s": 3.3, "lifetime_ps": 16, "percent_of_heat": 3.0}, {"branch": 2, "at": "q = (1/9, 1/3, 1/3)", "equivalent_wavevectors": 8, "frequency_cm-1": 50, "speed_km_per_s": 3.4, "lifetime_ps": 4.9, "percent_of_heat": 2.6}, {"branch": 2, "at": "q = (1/9, 1/3, 0)", "equivalent_wavevectors": 4, "frequency_cm-1": 41, "speed_km_per_s": 3.6, "lifetime_ps": 7.1, "percent_of_heat": 2.4}, {"branch": 2, "at": "q = (1/9, 0, 0)", "equivalent_wavevectors": 2, "frequency_cm-1": 22, "speed_km_per_s": 3.1, "lifetime_ps": 22, "percent_of_heat": 2.4}, {"branch": 1, "at": "q = (1/9, 0, 1/3)", "equivalent_wavevectors": 4, "frequency_cm-1": 37, "speed_km_per_s": 3.1, "lifetime_ps": 8.6, "percent_of_heat": 2.3}], "heat_capacity_weighted_anharmonic_linewidth_percent_of_frequency": 3.2, "cubic_forces_at_classical_thermal_displacements_percent_of_harmonic": 14, "four_phonon_percent_of_heat_carrying_phonons_scattering": 14, "tunnelling_percent_of_conductivity": 26}, "structure": {"cell": {"a": 5.477, "b": 12.416, "c": 12.588}, "sites": [["Sr", "8f", 0, 0.0319, 0.358], ["Sr", "8f", 0, 0.2389, 0.1144], ["Mn", "4a", 0, 0, 0], ["Mn", "8f", 0, 0.1297, 0.8477], ["O", "8e", 0.25, 0.3825, 0.25], ["O", "8f", 0, 0.0364, 0.1461], ["O", "8f", 0, 0.2258, 0.3457], ["O", "16g", 0.2285, 0.1087, 0.9634]], "relaxed_in": "r²SCAN+U (U = 1.7 eV on Mn)", "starting_structure": "a measured one from the Crystallography Open Database"}, "ground_state": {"method": "r²SCAN+U", "program": "dft", "energy_above_hull_meV_per_atom": 4, "magnetic_order": "antiferromagnetic"}, "notes_on_the_results": {"notes": ["The conductivity would be 15% higher without four-phonon scattering, and 1% lower in the relaxation-time approximation.", "Our own correction for the longest sound waves, which phono3py's mesh samples poorly, gives 11% of the conductivity.", "Tunnelling isn't calculated again for the mean values without four-phonon scattering, with one isotope of each element and in grains, but is held at 0.53 W/(m K).", "By the fitted force constants, the lowest optical mode at Γ is 51 cm⁻¹, moving the atoms mostly along a, with 51% of its kinetic energy on O (37% on O1), 29% on Sr (21% on Sr1) and 21% on Mn (21% on Mn2); and the lowest mode of the waves that double the cell, at q = (0, 0, 1/2), is 38 cm⁻¹, moving the atoms mostly along a, with 49% of its kinetic energy on Sr (26% on Sr1 and 23% on Sr2), 28% on O (12% on O1) and 23% on Mn (18% on Mn2). Under 40 cm⁻¹ the fit can be off by tens of cm⁻¹, and can hide a weak instability.", "A separate calculation of its harmonic spectrum, by frozen waves, found no imaginary mode at its own wavevectors.", "The remaining notes are on the crystal's structure and ground state.", "In rougher runs, whose k-points may differ, another magnetic order has nearly the lowest one's energy, and a gap in r²SCAN+U that is about 0.5 eV narrower."]}, "run_times": {"this_property": ["Drawing of randomly displaced supercells: 4 s on 4 vCPUs (AMD EPYC).", "r²SCAN+U single point, 48 runs (spin-polarised): from 21 s (102 atoms, 2 k-points) to 3.1 min (170 atoms, 6 k-points) on 16 vCPUs (AMD EPYC), summing to 43 min.", "PBEsol+U single point (34 atoms, 24 k-points, spin-polarised): 33 s on 4 vCPUs (AMD EPYC).", "PBEsol+U single point (34 atoms, 120 k-points, spin-polarised): 33 s on 16 vCPUs (AMD EPYC).", "PBEsol+U relaxation (34 atoms, 24 k-points, spin-polarised, 6 steps): 21 s on 16 vCPUs (AMD EPYC).", "PBEsol+U single point with band energies, 2 runs (34 atoms, 120 k-points, spin-polarised): 41 s (bands at 32 k-points) and 45 s (bands at 64 k-points) on 16 vCPUs (AMD EPYC).", "PBEsol+U DFPT permittivity and Born charges with their ground state (34 atoms, 48 k-points, 192-point k-mesh for the field's response in a reduced basis, spin-polarised): 9.8 min on 32 vCPUs (AMD EPYC).", "phono3py and FourPhonon, phonon Boltzmann transport with three-phonon scattering and randomly sampled four-phonon processes, after a fit of force constants to given forces (34 atoms, 162 three-phonon q-points): 6.5 min on 16 vCPUs (Intel Xeon).", "Together these used 19 vCPU-hours."]}}